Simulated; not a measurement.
{"formula": "KCoScF6", "space_group": "P312", "property": "relaxed structure and formation energy", "method": {"name": "r²SCAN+U (U = 2.3 eV on Co)", "program": "dft", "known_error": "On oxides and halides with a U in our tests, it missed measured formation enthalpies by 0.03 eV per atom and volumes by 1% on average. Its competing phases and elements may have used any of our builds. Put on one zero, their energies agreed within 0.13 meV per atom in nine of ten, but about one magnetic run in fifty ended in another state."}, "notes": ["A learned potential took the relaxation's first steps, and DFT finished it. No distortion of lower symmetry was looked for, except any that an order of spins or orbitals brings, so the crystal may be unstable against one.", "The hull is built from a list of measured and predicted phases of these elements, in the same method. Most of those were relaxed by a learned potential and then loosely by DFT, which in a few left the potential's cell as it was.", "The energies of the metals with a U, and of O₂, F₂ and Cl₂, each have a shift that is fitted to measured formation enthalpies.", "In our tests on fluorides of Cr and Co, the method favoured the metal's higher valence by about 0.2 eV per metal atom, which bears on the energy above the hull.", "The formation energy is relative to bcc K, Co's fitted energy, hcp Sc (ferromagnetic in r²SCAN, unlike the real metal; the moments lower that metal by about 40 meV per Sc atom) and F₂'s fitted energy.", "Our list of phases has no other structure of this formula, so none was compared.", "In our tests on five chlorides and bromides, the gap in r²SCAN with a U was up to 1.5 eV too narrow. We have tested no fluoride, whose gap may be several eV too narrow.", "r²SCAN+U can choose the wrong magnetic order, or give one to a crystal that really has none."], "caution": "Some of these results are doubtful; see the notes after them.", "values": {"formation_energy_eV_per_atom": -3.363, "energy_above_hull_meV_per_atom": 44, "band_gap_eV": 4.09, "gap_is_direct": true, "least_direct_gap_eV": 4.09, "density_g_per_cm3": 2.95, "volume_Å3_per_atom": 16.08, "magnetic_order": "ferromagnetic", "kind_of_order_is_decided_in_this_method": false, "net_moment_μB_per_formula_unit": 3.0, "dimensions_of_bonding": 3, "is_polar": false, "nearest_neighbours_Å": {"Sc–F": 2.02, "Co–F": 2.05, "K–F": 2.66}, "neighbours": {"K": "6 F at 2.66 Å [KF₆ octahedron, angles 83 to 98°]", "Co": "6 F at 2.05 Å [CoF₆ octahedron, angles 78 to 94°]", "Sc": "6 F at 2.02 Å [ScF₆ octahedron, angles 80 to 94°]", "F": "1 Sc at 2.02 Å, 1 Co at 2.05 Å (Sc–F–Co 101°) and 1 K at 2.66 Å"}, "shortest_distances_of_other_pairs_Å": {"Co–Sc": 3.15}, "lowest_mixture_of_other_formulas": [{"formula": "KSc2F7", "space_group": "Cmmm", "share_of_atoms": 0.556, "formation_energy_eV_per_atom": -4.077, "structure_is_from": "the Materials Project"}, {"formula": "KCoF3", "space_group": "Pm-3m", "share_of_atoms": 0.278, "formation_energy_eV_per_atom": -2.694, "structure_is_from": "the Materials Project"}, {"formula": "CoF2", "space_group": "P4_2/mnm", "share_of_atoms": 0.167, "formation_energy_eV_per_atom": -2.363, "structure_is_from": "the Materials Project"}], "energy_above_that_mixture_meV_per_atom": 44}, "structure": {"cell": {"a": 5.454, "c": 5.619}, "sites": [["K", "1a", 0, 0, 0], ["Co", "1d", "1/3", "2/3", 0.5], ["Sc", "1f", "2/3", "1/3", 0.5], ["F", "6l", 0.3735, 0.0039, 0.6938]], "relaxed_in": "r²SCAN+U (U = 2.3 eV on Co)", "before_relaxation": {"source": "a calculated one from the Alexandria database", "space_group": "P312", "cell": {"a": 5.522, "c": 5.673}, "sites": [["K", "1a", 0, 0, 0], ["Co", "1d", "1/3", "2/3", 0.5], ["Sc", "1f", "2/3", "1/3", 0.5], ["F", "6l", 0.3764, 0.0039, 0.6947]]}}, "notes_on_the_results": {"notes": ["The lowest orders that were compared lie within 1 meV per magnetic atom of each other, so in this method the crystal would order only below about 10 K, if at all, unless other pairs of spins couple more strongly.", "Through its 6 F, Co shares edges with 3 Sc. Through its 6 F, Sc shares edges with 3 Co. That count leaves out K.", "The magnetic order is undecided, since the lowest states are too close to rank with confidence.", "Occupations of the d shells' natural orbitals, out of 1 for each spin, with U = 2.3 eV on Co: Co, majority 1.00 × 5 and minority 1.00 × 2, 0.09 × 2, 0.03.", "The electrons with a U may settle in several states, and this is the lowest that a search found in this cell.", "The band gap is direct, at M. Both edges of the gap belong to the minority spin. The conduction bands are as low at K, to within 0.01 eV."]}, "run_times": {"relaxation_and_ground_state": ["The learned potential PET-OMat, first guess at the structure, which DFT may not use (9 atoms): 6 s on 4 vCPUs (AMD EPYC).", "r²SCAN+U single point, 13 runs (spin-polarised): from 11 s (9 atoms, 4×4×4 k-mesh, light settings) to 46 s (18 atoms, 48 k-points, light settings) on 4 vCPUs (Intel Xeon), summing to 5.5 min.", "r²SCAN+U single point (18 atoms, 192 k-points, spin-polarised): 78 s on 16 vCPUs (Intel Xeon).", "r²SCAN+U search for the lowest filling of the orbitals, 2 runs (9 atoms, 3×3×3 k-mesh, spin-polarised, light settings): 12 s to 2.0 min each on 4 vCPUs (Intel Xeon).", "r²SCAN+U relaxation (9 atoms, 81 k-points, spin-polarised, 5 steps): 29 s on 4 vCPUs (Intel Xeon).", "r²SCAN+U single point (9 atoms, 81 k-points, light settings): 17 s on 4 vCPUs (Intel Xeon).", "r²SCAN+U single point with band energies (9 atoms, 384 k-points, bands at 66 k-points, spin-polarised): 28 s on 16 vCPUs (Intel Xeon).", "r²SCAN+U single point with band energies (9 atoms, 384 k-points, bands at 18 k-points, spin-polarised): 65 s on 4 vCPUs (Intel Xeon).", "Together these used 67 vCPU-minutes."]}}